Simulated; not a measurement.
{"series": "Exchange of hydroxide, oxide or water for Cl⁻, and a proton, to give Sb(III) with n × chloride, at a net charge of −1", "what_changes": "the number of ligands, n", "about": "These values are gathered from the members' own records, and the series may have further members that aren't given here. A pair of members is compared in the methods that have both. The methods disagree on it if two put it in opposite orders, each by more than any stated margin, and it's otherwise too close to tell if one is within that margin. Signs are counted likewise. A percentage is null where the mean size is within the margin. Agreement between methods doesn't show that they're right.", "quantities": [{"quantity": "log₁₀ K of exchange, with 12 outer waters", "methods_and_checks": ["Single points in def2-TZVPD and SMD water, with any CCSD(T) in a local approximation (DLPNO) and near its basis limit, on B3LYP-D4's structures and vibrations of the lowest forms that a learned potential proposed, at 25 °C. Any CCSD(T) has ωB97M-V's outer waters. All methods share their arrangements, which scatter by about 6 kJ/mol a solute, so small differences between members may be chance. We found too few measured constants of this sort to check it. As a rough guide, this is the check of our binding constants. Against 553 binding constants that were measured, or follow from measured constants, ωB97M-V's values with 12 outer waters were 2.5 powers of ten off on average (50% of their mean size), with a mean error of +1.8."], "members": [{"member": "n = 1", "note": "[Sb(OH)₄]⁻ + Cl⁻ + H⁺ ⇌ [SbCl(OH)₃]⁻ + H₂O.", "ωB97M-V": 9.9, "PBE0-D3(BJ)": 9.3, "r²SCAN-D4": 7.6, "CCSD(T)": 11.3}, {"member": "n = 2", "note": "[SbCl(OH)₃]⁻ + Cl⁻ + H⁺ ⇌ [SbCl₂(OH)₂]⁻ + H₂O.", "ωB97M-V": 1.9, "PBE0-D3(BJ)": 1.4, "r²SCAN-D4": 1.3, "CCSD(T)": 3.5}, {"member": "n = 3", "note": "[SbCl₂(OH)₂]⁻ + Cl⁻ + H⁺ ⇌ [SbCl₃(OH)]⁻ + H₂O.", "ωB97M-V": 0.9, "PBE0-D3(BJ)": 1.6, "r²SCAN-D4": -0.1, "CCSD(T)": 2.5}, {"member": "n = 4", "note": "[SbCl₃(OH)]⁻ + Cl⁻ + H⁺ ⇌ [SbCl₄(H₂O)]⁻.", "ωB97M-V": -2.1, "PBE0-D3(BJ)": -3.7, "r²SCAN-D4": -4.6, "CCSD(T)": -1.1}], "agreement": {"margin": 0.5, "all methods": {"on_each_member's_sign": {"agree": 3, "disagree": 0, "too_close_to_tell": 1}, "on_each_pair's_order": {"agree": 5, "disagree": 0, "too_close_to_tell": 1}}, "PBE0-D3(BJ) against ωB97M-V": {"on_each_member's_sign": {"agree": 4, "disagree": 0}, "on_each_pair's_order": {"agree": 5, "disagree": 0, "too_close_to_tell": 1}, "mean_difference": -0.5, "mean_absolute_difference_as_percent_of_the_mean_size": 23.0, "mean_absolute_difference_in_changes_between_members_as_percent_of_their_mean_size": 18.9}, "r²SCAN-D4 against ωB97M-V": {"on_each_member's_sign": {"agree": 3, "disagree": 0, "too_close_to_tell": 1}, "on_each_pair's_order": {"agree": 6, "disagree": 0}, "mean_difference": -1.6, "mean_absolute_difference_as_percent_of_the_mean_size": 43.2, "mean_absolute_difference_in_changes_between_members_as_percent_of_their_mean_size": 18.9}, "CCSD(T) against ωB97M-V": {"on_each_member's_sign": {"agree": 4, "disagree": 0}, "on_each_pair's_order": {"agree": 6, "disagree": 0}, "mean_difference": 1.4, "mean_absolute_difference_as_percent_of_the_mean_size": 37.8, "mean_absolute_difference_in_changes_between_members_as_percent_of_their_mean_size": 5.4}}}, {"quantity": "log₁₀ K of exchange, with no outer waters", "methods_and_checks": ["Single points in def2-TZVPD and SMD water, with any CCSD(T) in a local approximation (DLPNO) and near its basis limit, on B3LYP-D4's structures and vibrations of the lowest forms that a learned potential proposed, at 25 °C. Each species' form was chosen by ωB97M-V, allowing for outer waters, and so needn't be its lowest without them, or in another method. We found too few measured constants of this sort to check it. As a rough guide, this is the check of our binding constants. Against 553 binding constants that were measured, or follow from measured constants, ωB97M-V's values with no outer waters were 9.3 powers of ten off on average (185% of their mean size), with a mean error of +9.3."], "members": [{"member": "n = 1", "note": "[Sb(OH)₄]⁻ + Cl⁻ + H⁺ ⇌ [SbCl(OH)₃]⁻ + H₂O.", "ωB97M-V": 16.9, "PBE0-D3(BJ)": 20.2, "r²SCAN-D4": 18.5, "LC-ωPBE-D3(BJ)": 20.0, "CCSD(T)": 20.0}, {"member": "n = 2", "note": "[SbCl(OH)₃]⁻ + Cl⁻ + H⁺ ⇌ [SbCl₂(OH)₂]⁻ + H₂O.", "ωB97M-V": 8.6, "PBE0-D3(BJ)": 12.8, "r²SCAN-D4": 11.5, "LC-ωPBE-D3(BJ)": 11.5, "CCSD(T)": 11.9}, {"member": "n = 3", "note": "[SbCl₂(OH)₂]⁻ + Cl⁻ + H⁺ ⇌ [SbCl₃(OH)]⁻ + H₂O.", "ωB97M-V": 6.2, "PBE0-D3(BJ)": 10.2, "r²SCAN-D4": 8.6, "LC-ωPBE-D3(BJ)": 9.1, "CCSD(T)": 9.4}, {"member": "n = 4", "note": "[SbCl₃(OH)]⁻ + Cl⁻ + H⁺ ⇌ [SbCl₄(H₂O)]⁻.", "ωB97M-V": 2.4, "PBE0-D3(BJ)": 6.5, "r²SCAN-D4": 5.1, "LC-ωPBE-D3(BJ)": 4.9, "CCSD(T)": 5.0}], "agreement": {"margin": 0.5, "all methods": {"on_each_member's_sign": {"agree": 4, "disagree": 0}, "on_each_pair's_order": {"agree": 6, "disagree": 0}}, "PBE0-D3(BJ) against ωB97M-V": {"on_each_member's_sign": {"agree": 4, "disagree": 0}, "on_each_pair's_order": {"agree": 6, "disagree": 0}, "mean_difference": 3.9, "mean_absolute_difference_as_percent_of_the_mean_size": 45.7, "mean_absolute_difference_in_changes_between_members_as_percent_of_their_mean_size": 6.1}, "r²SCAN-D4 against ωB97M-V": {"on_each_member's_sign": {"agree": 4, "disagree": 0}, "on_each_pair's_order": {"agree": 6, "disagree": 0}, "mean_difference": 2.4, "mean_absolute_difference_as_percent_of_the_mean_size": 28.2, "mean_absolute_difference_in_changes_between_members_as_percent_of_their_mean_size": 9.2}, "LC-ωPBE-D3(BJ) against ωB97M-V": {"on_each_member's_sign": {"agree": 4, "disagree": 0}, "on_each_pair's_order": {"agree": 6, "disagree": 0}, "mean_difference": 2.85, "mean_absolute_difference_as_percent_of_the_mean_size": 33.4, "mean_absolute_difference_in_changes_between_members_as_percent_of_their_mean_size": 3.9}, "CCSD(T) against ωB97M-V": {"on_each_member's_sign": {"agree": 4, "disagree": 0}, "on_each_pair's_order": {"agree": 6, "disagree": 0}, "mean_difference": 3.05, "mean_absolute_difference_as_percent_of_the_mean_size": 35.8, "mean_absolute_difference_in_changes_between_members_as_percent_of_their_mean_size": 4.8}}}, {"quantity": "the product's shortest bond from the centre to that ligand, in Å", "methods_and_checks": ["B3LYP-D4 in C-PCM water, with no outer waters. Each species' form was chosen by ωB97M-V, allowing for outer waters, and so needn't be its lowest without them, or in another method."], "members": [{"member": "n = 1", "note": "In [SbCl(OH)₃]⁻.", "B3LYP-D4": 2.902}, {"member": "n = 2", "note": "In [SbCl₂(OH)₂]⁻.", "B3LYP-D4": 2.589}, {"member": "n = 3", "note": "In [SbCl₃(OH)]⁻.", "B3LYP-D4": 2.466}, {"member": "n = 4", "note": "In [SbCl₄(H₂O)]⁻.", "B3LYP-D4": 2.447}]}]}